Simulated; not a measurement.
{"formula": "Ni5CoSe8", "space_group": "F-43m", "property": "magnetocrystalline anisotropy and orbital moments", "method": {"name": "r²SCAN with spin–orbit coupling, by second variation with a local stand-in for r²SCAN's exchange–correlation kernel in the spins' response", "program": "dft", "known_error": "We haven't tested its orbital moments against measurements."}, "notes": ["Orbital moments are means over a site's atoms, within atomic spheres, in second variation, and positive where parallel to the atom's spin.", "The finest k-mesh has 216 points, with 141 empty bands and a smearing of 0.1 eV.", "The remaining notes are on the crystal's structure and ground state.", "Without a U, r²SCAN can turn an insulating sulfide or selenide with moments into a metal, as r²SCAN did GaV₄S₈ in our tests, though most such metals had no gap in HSE06 either.", "r²SCAN can give a metal moments that are too large, or that the real one lacks, and can choose the wrong order."], "caution": "The crystal's structure or ground state is in some doubt; see the notes after the results.", "values": {"anisotropy_constant_MJ_per_m3": null, "orbital_moments_μB": {"spins along a": {"Ni1": 0.054, "Ni2": 0.036, "Co": 0.101}}}, "structure": {"cell": {"a": 10.001}, "sites": [["Ni", "4a", 0, 0, 0], ["Ni", "16e", 0.6254, 0.6254, 0.6254], ["Co", "4c", 0.25, 0.25, 0.25], ["Se", "16e", 0.3833, 0.3833, 0.3833], ["Se", "16e", 0.8669, 0.8669, 0.8669]], "relaxed_in": "r²SCAN", "starting_structure": "a calculated one from the Alexandria database"}, "ground_state": {"method": "r²SCAN", "program": "dft", "energy_above_hull_meV_per_atom": 13, "magnetic_order": "ferrimagnetic"}, "notes_on_the_results": {"notes": ["In the calculated order, spins are parallel out to 3.55 Å, and opposed in all of the Ni1–Ni2 pairs at 4.14 Å and in all of the Co–Ni2 pairs at 4.15 Å. An element's sites are numbered as they come in the structure. The real crystal's pattern can be another.", "Spin–orbit coupling is added to the collinear state by second variation. In r²SCAN the spin moments within atomic spheres are Ni1 0.61, Ni2 −0.64, Co 1.85 μB.", "The crystal and its order are cubic, so to second order in the coupling no direction is favoured. The fourth-order constant that is left isn't calculated. In a metal it is usually some hundredths of a MJ/m³, but can be much more where an atom has a large orbital moment.", "The remaining notes are on the crystal's structure and ground state.", "The crystal lies 13 meV per atom above another structure of this formula, one from our own calculations in space group R-3m."]}, "run_times": {"this_property": ["r²SCAN single point with force-theorem magnetic anisotropy (14 atoms, 6×6×6 k-mesh, spin-polarised): 1.8 min on 16 vCPUs (Intel Xeon)."]}}